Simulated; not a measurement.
{"formula": "KInS2", "space_group": "R-3m", "property": "Bader charges", "method": {"name": "r²SCAN, with Bader's analysis of the density", "program": "our DFT code", "known_error": "In our tests on over 100 crystals, our DFT code's and VASP's mean charges of an element differed by 0.01 e in the median, and by about 0.3 e at most, in perchlorates, where our DFT code's match a calculation with all the electrons."}, "notes": ["A Bader charge is not an oxidation state: in a salt it's usually smaller, and in an alloy it also counts how the atoms share the space.", "Our own script averages the atoms' charges, and gives any maximum of the density on a bond between two like atoms of a non-metal or metalloid to those atoms.", "The remaining notes are on the crystal's structure and ground state.", "The gap in r²SCAN is typically 20 to 30% too narrow, by our tests."], "caution": "The crystal's structure or ground state is in some doubt; see the notes after the results.", "values": {"mean_charges_e": {"K": 0.8, "In": 1.45, "S": -1.13}, "mean_basin_volumes_Å3": {"K": 20.7, "In": 15.5, "S": 29.9}}, "structure": {"cell": {"a": 3.9, "c": 21.848}, "sites": [["K", "3a", 0, 0, 0], ["In", "3b", 0, 0, 0.5], ["S", "6c", 0, 0, 0.232]], "relaxed_in": "r²SCAN", "starting_structure": "a calculated one from the Materials Cloud three-dimensional crystals database, as copied in the data set Massive Atomic Diversity"}, "ground_state": {"method": "r²SCAN", "program": "our DFT code", "energy_above_hull_meV_per_atom": 34, "magnetic_order": "none"}, "notes_on_the_results": {"notes": ["The remaining notes are on the crystal's structure and ground state.", "The crystal lies 34 meV per atom above another structure of this formula, a measured one (COD 8104474) in space group C2/c."]}, "run_times": {"this_property": ["Our DFT code, r²SCAN single point with Bader charges (4 atoms, 400 k-points): 4 s on 4 vCPUs (AMD EPYC)."]}}